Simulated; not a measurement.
{"formula": "ReO2F3", "space_group": "P2_1/c", "property": "relaxed structure and formation energy", "method": {"name": "r²SCAN+rVV10", "program": "our DFT code", "known_error": "On crystals of molecules or chains in our tests, it missed measured formation enthalpies by 0.07 eV per atom and volumes by 3% on average; but in 131 F-rich crystals, r²SCAN+rVV10, mostly without a U, made every volume smaller than the measured one, by 6% on average. Its competing phases and elements may have used any of our builds. Put on one zero, their energies agreed within 0.13 meV per atom in nine of ten, but about one magnetic run in fifty ended in another state."}, "notes": ["A learned potential took the relaxation's first steps, and DFT finished it. No distortion of lower symmetry was looked for, except any that an order of spins or orbitals brings, so the crystal may be unstable against one.", "The values with spin–orbit coupling rest on a further run, with no atom moved. All the others leave it out. In our tests on six compounds, our DFT code and VASP differed by 0.01 eV per atom on average in the coupling's effect on the formation energy.", "The hull is built from a list of measured and predicted phases of these elements, in the same method. Most of those were relaxed by a learned potential and then loosely by DFT, which in a few left the potential's cell as it was.", "In our tests the cohesive energies of 22 transition metals missed by 0.4 eV per atom on average, and a compound carries its elements' errors in proportion.", "A label such as O1 counts that element's sites, in the structure's order.", "The formation energy is relative to hcp Re, O₂ molecules and F₂ molecules.", "The gap of a halide in r²SCAN+rVV10 is typically 25 to 35% too narrow, by our tests.", "With spin–orbit coupling a gap in r²SCAN+rVV10 is usually too narrow, so it needn't be nearer the real one than the gap without."], "values": {"formation_energy_eV_per_atom": -2.163, "energy_above_hull_meV_per_atom": 0, "cohesive_energy_eV_per_atom": 4.89, "band_gap_eV": 4.1, "gap_is_direct": true, "least_direct_gap_eV": 4.1, "density_g_per_cm3": 5.81, "volume_Å3_per_atom": 13.11, "magnetic_order": "none", "formation_energy_with_spin_orbit_eV_per_atom": -2.148, "band_gap_with_spin_orbit_eV": 3.94, "least_direct_gap_with_spin_orbit_eV": 3.97, "dimensions_of_bonding": 1, "is_polar": false, "nearest_neighbours_Å": {"Re–O": 1.67, "Re–F": 1.83}, "neighbours": {"Re": "2 O at 1.67 Å and 4 F (2 at 1.83 to 1.84 and 2 at 2.11 to 2.13 Å) [ReO₂F₄ octahedron, uneven bonds, angles 77 to 103°]", "O1": "1 Re at 1.67 Å", "O2": "1 Re at 1.67 Å", "F1": "2 Re at 2.11 and 2.13 Å (144° apart)", "F2": "1 Re at 1.84 Å", "F3": "1 Re at 1.83 Å"}, "lowest_mixture_of_other_formulas": [{"formula": "ReOF5", "space_group": "Pnma", "share_of_atoms": 0.583, "formation_energy_eV_per_atom": -2.273, "structure_is_by_analogy": true}, {"formula": "ReO3F", "space_group": "P2/c", "share_of_atoms": 0.417, "formation_energy_eV_per_atom": -1.863, "structure_is_from": "the Materials Project"}], "energy_above_that_mixture_meV_per_atom": -60}, "structure": {"cell": {"a": 5.363, "b": 4.817, "c": 12.336, "beta": 99.04}, "sites": [["Re", "4e", 0.1813, 0.2208, 0.3682], ["O", "4e", 0.2444, 0.0882, 0.9826], ["O", "4e", 0.3432, 0.5716, 0.9024], ["F", "4e", 0.0445, 0.0408, 0.2125], ["F", "4e", 0.1332, 0.6002, 0.1098], ["F", "4e", 0.4038, 0.1199, 0.7883]], "relaxed_in": "r²SCAN+rVV10", "before_relaxation": {"source": "a calculated one from the Materials Project", "space_group": "P2_1/c", "cell": {"a": 5.46, "b": 4.894, "c": 12.56, "beta": 98.96}, "sites": [["Re", "4e", 0.1804, 0.2123, 0.3667], ["O", "4e", 0.2444, 0.0917, 0.9783], ["O", "4e", 0.3417, 0.5761, 0.9031], ["F", "4e", 0.043, 0.0272, 0.2147], ["F", "4e", 0.1308, 0.5954, 0.1092], ["F", "4e", 0.3997, 0.1349, 0.7853]]}}, "notes_on_the_results": {"notes": ["Through its 2 O and 4 F, Re shares corners with 2 Re (Re–F–Re 144°).", "The strongest bonds, judged by their lengths, form chains, and the shortest contact between those is O–O at 2.80 Å.", "Another structure of this formula, one from the Materials Project in space group Cmce, lies 18 meV per atom above the crystal.", "No moments survive from a start with parallel spins.", "The band gap is direct, at a point near k = (0, 0.35, 0). The conduction bands are as low at a point near k = (0.13, 0.44, −0.16), to within 0.01 eV. Here k is in the reciprocal axes of the conventional cell."]}, "run_times": {"relaxation_and_ground_state": ["The learned potential PET-MAD, first guess at the structure, which DFT may not use (24 atoms): 17 s on 4 vCPUs (Intel Xeon).", "Our DFT code, r²SCAN+rVV10 single point (24 atoms, 32 k-points, spin-polarised): 9 s on 16 vCPUs (AMD EPYC).", "Our DFT code, r²SCAN+rVV10 single point (24 atoms, 24 k-points): 14 s on 4 vCPUs (AMD EPYC).", "Our DFT code, r²SCAN+rVV10 relaxation, 2 runs (24 atoms): 11 s (32 k-points, 9 steps) and 15 s (120 k-points, 2 steps) on 16 vCPUs (AMD EPYC).", "Our DFT code, r²SCAN+rVV10 single point with band energies, 3 runs (24 atoms, 32 k-points): from 7 s (bands at 15 k-points) to 22 s (bands at 95 k-points) on 16 vCPUs (AMD EPYC), summing to 38 s.", "Our DFT code, r²SCAN+rVV10+SOC single point with band energies, 2 runs (24 atoms, 24 k-points): 16 s (bands at 17 k-points) and 16 s (with a search for the band edges over many further k-points) on 16 vCPUs (AMD EPYC).", "Together these used 30 vCPU-minutes."]}}